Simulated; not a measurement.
{"formula": "InSe", "space_group": "Pmmn", "property": "relaxed structure and formation energy", "method": {"name": "r²SCAN+rVV10", "program": "dft"}, "notes": ["A learned potential took the relaxation's first steps, and DFT finished it. No distortion of lower symmetry was looked for, except any that an order of spins or orbitals brings, so the crystal may be unstable against one.", "The hull is built from a list of measured and predicted phases of these elements, in the same method. Most of those were relaxed by a learned potential and then loosely by DFT, which in a few left the potential's cell as it was.", "The states at the Fermi level are averaged over about 0.1 eV.", "A label such as In1 counts that element's sites, in the structure's order.", "The formation energy is relative to fcc In and trigonal Se."], "structure": {"origin_choice": 2, "cell": {"a": 4.088, "b": 14.727, "c": 5.464}, "sites": [["In", "2a", 0.25, 0.25, 0.2205], ["In", "4e", 0.25, 0.5467, 0.3324], ["Se", "2b", 0.25, 0.75, 0.4835], ["Se", "4e", 0.25, 0.1013, 0.9763]], "relaxed_in": "r²SCAN+rVV10", "before_relaxation": {"source": "a calculated one from the Alexandria database", "space_group": "Pmmn", "origin_choice": 2, "cell": {"a": 4.163, "b": 14.964, "c": 5.594}, "sites": [["In", "2a", 0.25, 0.25, 0.2092], ["In", "4e", 0.25, 0.5526, 0.335], ["Se", "2b", 0.25, 0.75, 0.4956], ["Se", "4e", 0.25, 0.0996, 0.9779]]}}, "values": {"formation_energy_eV_per_atom": -0.582, "energy_above_hull_meV_per_atom": 72, "cohesive_energy_eV_per_atom": 3.26, "band_gap_eV": 0.0, "states_at_fermi_level_per_eV_per_atom": 0.14, "unenhanced_sommerfeld_coefficient_mJ_per_K2_per_mol_of_atoms": 0.32, "density_g_per_cm3": 5.87, "volume_Å3_per_atom": 27.41, "magnetic_order": "none", "dimensions_of_bonding": 3, "is_polar": false, "nearest_neighbours_Å": {"In–Se": 2.56}, "neighbours": {"In1": "4 Se (2 at 2.56 and 2 at 2.61 Å) [InSe₄ tetrahedron, angles 103 to 117°]", "In2": "4 Se (2 at 2.77, 1 at 2.92 and 1 at 3.11 Å) and 2 In at 3.07 Å [InSe₄, all to one side, with angles of 79, 83, 95 and 154°]", "Se1": "4 In (2 at 2.61 and 2 at 3.11 Å, the nearest two 103° apart)", "Se2": "4 In (1 at 2.56, 2 at 2.77 and 1 at 2.92 Å)"}, "lowest_mixture_of_other_formulas": [{"formula": "In6Se7", "space_group": "P2_1/m", "share_of_atoms": 0.65, "formation_energy_eV_per_atom": -0.645, "structure_is_from": "the Materials Project"}, {"formula": "In4Se3", "space_group": "Pnnm", "share_of_atoms": 0.35, "formation_energy_eV_per_atom": -0.552, "structure_is_from": "the Materials Project"}], "energy_above_that_mixture_meV_per_atom": 31}, "measured": ["Measured on InSe (R3m): band gap 1.22 eV (modulated reflectance at room temperature).", "Measured on InSe (layered): band gap 1.29 eV (indirect).", "Measured on InSe (layered bulk crystal, polytype not specified, R3m): band gap 1.35 eV (optical transmission).", "Measured on InSe (rhombohedral, R3m): density 5.53 g/cm³.", "Measured on InSe (phase not stated): density 5560 kg/m³.", "Measured on InSe (phase not stated): formation enthalpy -118 kJ/mol, or -0.6115 eV/atom (powder, 298.15 K, uncertainty 13 kJ/mol, auxiliary data not documented, oxygen combustion calorimetry).", "Measured on InSe (phase not stated): formation enthalpy -120 kJ/mol, or -0.622 eV/atom.", "Measured on InSe (R3m): formation enthalpy -118 kJ/mol, or -0.611 eV per atom (at 298 K)."], "notes_on_the_results": {"notes": ["Through its 4 Se, In1 shares corners with 12 In (In–Se–In 99 to 124°). Through its 4 Se, In2 shares edges with 2 In, and corners with 8 In (In–Se–In 95 to 149°).", "The crystal lies 72 meV per atom above another structure of this formula, one from the Materials Project in space group R3m. That structure has a formation energy of −0.654 eV per atom and 29.4 Å³ per atom, and is listed with 4 atoms in its primitive cell. On its own mesh of k-points, that structure's gap is 0.8 eV in r²SCAN+rVV10 (a full calculation, which looks between those k-points, may find it up to 1 eV narrower, or closed). The Materials Project or the COD lists a sample in that space group.", "No moments survive from a start with parallel spins."], "on_the_method": {"known_error": "On compounds with a large volume per atom in our tests, it missed measured formation enthalpies by 0.06 eV per atom and volumes by 1.7% on average. Its competing phases and elements may have used any of our builds. Put on one zero, their energies agreed within 0.13 meV per atom in nine of ten, but about one magnetic run in fifty ended in another state."}}, "run_times": {"relaxation_and_ground_state": ["The learned potential PET-MAD, first guess at the structure, which DFT may not use (12 atoms): 13 s on 4 vCPUs (Intel Xeon).", "r²SCAN+rVV10 single point, 2 runs (12 atoms): 20 s (24 k-points, spin-polarised) and 20 s (100 k-points, light settings) on 4 vCPUs (Intel Xeon).", "r²SCAN+rVV10 single point, 2 runs (12 atoms): 9 s (100 k-points, spin-polarised, light settings) and 35 s (288 k-points) on 16 vCPUs (Intel Xeon).", "r²SCAN+rVV10 relaxation (12 atoms, 112 k-points, 7 steps): 26 s on 16 vCPUs (Intel Xeon).", "r²SCAN+rVV10 single point with band energies (12 atoms, 140 k-points, bands at 146 k-points): 56 s on 16 vCPUs (Intel Xeon).", "Together these used 37 vCPU-minutes."]}}